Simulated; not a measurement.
{"series": "Ions by the loss of X from InX, in the gas", "what_changes": "the ligand X", "about": "These values are gathered from the members' own records, and the series may have further members that aren't given here. A pair of members is compared in the methods that have both. The methods disagree on it if two put it in opposite orders, each by more than any stated margin, and it's otherwise too close to tell if one is within that margin. Signs are counted likewise. A percentage is null where the mean size is within the margin. Agreement between methods doesn't show that they're right.", "quantities": [{"quantity": "the threshold at 0 K of dissociative attachment, with the electron on what is lost, in eV", "methods_and_checks": ["A threshold is the least energy that an electron has to bring for the parts at rest, with no barrier or resonance calculated, and a negative one means that the step gives out energy. Single points in PySCF, in a triple-zeta basis with diffuse functions (quadruple zeta for CCSD(T)), on ωB97X-D3(BJ) structures, with a shared spin–orbit shift and, unless the value is vertical, zero-point energy. A member may never have been made. Each ion has the lowest form that any start reached. Other isomers weren't searched for, and may lie lower. Thresholds of attachment aren't checked against measurements."], "members": [{"member": "e⁻ + InCp → In + Cp⁻ (X = Cp)", "ωB97M-V": 1.38, "PBE0-D3(BJ)": 1.39, "r²SCAN-D4": 1.43, "B2GP-PLYP-D3(BJ)": 1.5, "CCSD(T)": 1.43}, {"member": "e⁻ + In(MeCp) → In + MeCp⁻ (X = MeCp, methylcyclopentadienyl)", "ωB97M-V": 1.44, "PBE0-D3(BJ)": 1.45, "r²SCAN-D4": 1.48, "B2GP-PLYP-D3(BJ)": 1.57, "CCSD(T)": 1.49}, {"member": "e⁻ + In(C5Me5) → In + C5Me5⁻ (X = C5Me5, pentamethylcyclopentadienyl)", "ωB97M-V": 1.57, "PBE0-D3(BJ)": 1.56, "r²SCAN-D4": 1.57, "B2GP-PLYP-D3(BJ)": 1.77}, {"member": "e⁻ + In(allyl) → In + allyl⁻ (X = allyl, allyl)", "note": "In(allyl) keeps 1 imaginary mode, of up to 70i cm⁻¹, which pushing the atoms that way didn't remove.", "ωB97M-V": 1.39, "PBE0-D3(BJ)": 1.45, "r²SCAN-D4": 1.47, "B2GP-PLYP-D3(BJ)": 1.51, "CCSD(T)": 1.44}, {"member": "e⁻ + InH → In + H⁻ (X = H)", "ωB97M-V": 1.72, "PBE0-D3(BJ)": 1.78, "r²SCAN-D4": 1.74, "B2GP-PLYP-D3(BJ)": 1.86, "CCSD(T)": 1.74}, {"member": "e⁻ + InMe → In + CH3⁻ (X = Me)", "ωB97M-V": 2.17, "PBE0-D3(BJ)": 2.22, "r²SCAN-D4": 2.15, "B2GP-PLYP-D3(BJ)": 2.22, "CCSD(T)": 2.14}, {"member": "e⁻ + InEt → In + C2H5⁻ (X = Et)", "ωB97M-V": 2.17, "PBE0-D3(BJ)": 2.24, "r²SCAN-D4": 2.16, "B2GP-PLYP-D3(BJ)": 2.28, "CCSD(T)": 2.18}, {"member": "e⁻ + In(CF3) → In + CF3⁻ (X = CF3, trifluoromethyl)", "ωB97M-V": 0.67, "PBE0-D3(BJ)": 0.8, "r²SCAN-D4": 0.75, "B2GP-PLYP-D3(BJ)": 0.77, "CCSD(T)": 0.7}, {"member": "e⁻ + In(vinyl) → In + C2H3⁻ (X = vinyl, vinyl)", "ωB97M-V": 1.88, "PBE0-D3(BJ)": 1.97, "r²SCAN-D4": 1.92, "B2GP-PLYP-D3(BJ)": 2.02, "CCSD(T)": 1.92}, {"member": "e⁻ + In(SiH3) → In + SiH3⁻ (X = SiH3, silyl)", "ωB97M-V": 0.62, "PBE0-D3(BJ)": 0.71, "r²SCAN-D4": 0.65, "B2GP-PLYP-D3(BJ)": 0.82, "CCSD(T)": 0.65}, {"member": "e⁻ + InF → In + F⁻ (X = F)", "ωB97M-V": 2.01, "PBE0-D3(BJ)": 2.0, "r²SCAN-D4": 2.1, "B2GP-PLYP-D3(BJ)": 2.0, "CCSD(T)": 2.03}, {"member": "e⁻ + InBr → In + Br⁻ (X = Br)", "ωB97M-V": 0.54, "PBE0-D3(BJ)": 0.6, "r²SCAN-D4": 0.61, "B2GP-PLYP-D3(BJ)": 0.68, "CCSD(T)": 0.56}, {"member": "e⁻ + InI → In + I⁻ (X = I)", "ωB97M-V": 0.19, "PBE0-D3(BJ)": 0.27, "r²SCAN-D4": 0.26, "B2GP-PLYP-D3(BJ)": 0.4, "CCSD(T)": 0.2}, {"member": "e⁻ + In(NCO) → In + NCO⁻ (X = NCO, isocyanato)", "ωB97M-V": 0.65, "PBE0-D3(BJ)": 0.71, "r²SCAN-D4": 0.75, "B2GP-PLYP-D3(BJ)": 0.73, "CCSD(T)": 0.61}, {"member": "e⁻ + In(NH2) → In + NH2⁻ (X = NH2, amido)", "ωB97M-V": 2.37, "PBE0-D3(BJ)": 2.41, "r²SCAN-D4": 2.4, "B2GP-PLYP-D3(BJ)": 2.41, "CCSD(T)": 2.33}, {"member": "e⁻ + In(NHMe) → In + NHMe⁻ (X = NHMe, methylamido)", "ωB97M-V": 2.28, "PBE0-D3(BJ)": 2.31, "r²SCAN-D4": 2.3, "B2GP-PLYP-D3(BJ)": 2.39, "CCSD(T)": 2.3}, {"member": "e⁻ + In(NMe2) → In + NMe2⁻ (X = NMe2, dimethylamido)", "ωB97M-V": 1.95, "PBE0-D3(BJ)": 1.96, "r²SCAN-D4": 1.92, "B2GP-PLYP-D3(BJ)": 2.1, "CCSD(T)": 2.02}, {"member": "e⁻ + In(hmds) → In + hmds⁻ (X = hmds, bis(trimethylsilyl)amido)", "ωB97M-V": 0.89, "PBE0-D3(BJ)": 0.96, "r²SCAN-D4": 0.91, "B2GP-PLYP-D3(BJ)": 1.11}, {"member": "e⁻ + In(OH) → In + OH⁻ (X = OH, hydroxo)", "ωB97M-V": 2.29, "PBE0-D3(BJ)": 2.3, "r²SCAN-D4": 2.35, "B2GP-PLYP-D3(BJ)": 2.3, "CCSD(T)": 2.27}, {"member": "e⁻ + In(OMe) → In + OCH3⁻ (X = OMe, methoxo)", "ωB97M-V": 1.89, "PBE0-D3(BJ)": 1.86, "r²SCAN-D4": 1.89, "B2GP-PLYP-D3(BJ)": 1.98, "CCSD(T)": 1.93}, {"member": "e⁻ + In(OEt) → In + OEt⁻ (X = OEt, ethoxo)", "ωB97M-V": 1.78, "PBE0-D3(BJ)": 1.75, "r²SCAN-D4": 1.76, "B2GP-PLYP-D3(BJ)": 1.87, "CCSD(T)": 1.81}, {"member": "e⁻ + In(OiPr) → In + OiPr⁻ (X = OiPr, isopropoxo)", "ωB97M-V": 1.72, "PBE0-D3(BJ)": 1.7, "r²SCAN-D4": 1.7, "B2GP-PLYP-D3(BJ)": 1.82, "CCSD(T)": 1.75}, {"member": "e⁻ + In(OSiH3) → In + SiH3O⁻ (X = OSiH3, siloxo)", "ωB97M-V": 1.21, "PBE0-D3(BJ)": 1.2, "r²SCAN-D4": 1.21, "B2GP-PLYP-D3(BJ)": 1.34, "CCSD(T)": 1.24}, {"member": "e⁻ + In(SH) → In + SH⁻ (X = SH, sulfanyl)", "ωB97M-V": 0.92, "PBE0-D3(BJ)": 1.0, "r²SCAN-D4": 1.0, "B2GP-PLYP-D3(BJ)": 1.06, "CCSD(T)": 0.94}, {"member": "e⁻ + In(O2CH) → In + O2CH⁻ (X = O2CH, formato)", "ωB97M-V": 1.01, "PBE0-D3(BJ)": 0.96, "r²SCAN-D4": 1.04, "B2GP-PLYP-D3(BJ)": 1.05, "CCSD(T)": 1.03}, {"member": "e⁻ + In(OAc) → In + OAc⁻ (X = OAc, acetato)", "ωB97M-V": 1.19, "PBE0-D3(BJ)": 1.15, "r²SCAN-D4": 1.23, "B2GP-PLYP-D3(BJ)": 1.23, "CCSD(T)": 1.2}, {"member": "e⁻ + In(acac) → In + acac⁻ (X = acac, acetylacetonato)", "ωB97M-V": 1.13, "PBE0-D3(BJ)": 1.1, "r²SCAN-D4": 1.16, "B2GP-PLYP-D3(BJ)": 1.23, "CCSD(T)": 1.13}, {"member": "e⁻ + In(hfac) → In + hfac⁻ (X = hfac, hexafluoroacetylacetonato)", "ωB97M-V": 0.23, "PBE0-D3(BJ)": 0.21, "r²SCAN-D4": 0.25, "B2GP-PLYP-D3(BJ)": 0.33}, {"member": "e⁻ + In(Me-amd) → In + Me-amd⁻ (X = Me-amd, N,N'-dimethylacetamidinato)", "ωB97M-V": 1.53, "PBE0-D3(BJ)": 1.56, "r²SCAN-D4": 1.55, "B2GP-PLYP-D3(BJ)": 1.65, "CCSD(T)": 1.55}, {"member": "e⁻ + In(dmae) → In + dmae⁻ (X = dmae, 2-dimethylaminoethoxo)", "ωB97M-V": 2.06, "PBE0-D3(BJ)": 2.02, "r²SCAN-D4": 2.04, "B2GP-PLYP-D3(BJ)": 2.2, "CCSD(T)": 2.11}, {"member": "e⁻ + In(dmp) → In + dmp⁻ (X = dmp, 3-dimethylaminopropyl)", "ωB97M-V": 2.43, "PBE0-D3(BJ)": 2.49, "r²SCAN-D4": 2.43, "B2GP-PLYP-D3(BJ)": 2.59, "CCSD(T)": 2.46}], "agreement": {"margin": 0.05, "all methods": {"on_each_member's_sign": {"agree": 31, "disagree": 0}, "on_each_pair's_order": {"agree": 429, "disagree": 4, "too_close_to_tell": 32}}, "PBE0-D3(BJ) against ωB97M-V": {"on_each_member's_sign": {"agree": 31, "disagree": 0}, "on_each_pair's_order": {"agree": 442, "disagree": 0, "too_close_to_tell": 23}, "mean_difference": 0.0261, "mean_absolute_difference_as_percent_of_the_mean_size": 3.1, "mean_absolute_difference_in_changes_between_members_as_percent_of_their_mean_size": 7.3}, "r²SCAN-D4 against ωB97M-V": {"on_each_member's_sign": {"agree": 31, "disagree": 0}, "on_each_pair's_order": {"agree": 441, "disagree": 0, "too_close_to_tell": 24}, "mean_difference": 0.029, "mean_absolute_difference_as_percent_of_the_mean_size": 2.5, "mean_absolute_difference_in_changes_between_members_as_percent_of_their_mean_size": 5.6}, "B2GP-PLYP-D3(BJ) against ωB97M-V": {"on_each_member's_sign": {"agree": 31, "disagree": 0}, "on_each_pair's_order": {"agree": 438, "disagree": 2, "too_close_to_tell": 25}, "mean_difference": 0.113, "mean_absolute_difference_as_percent_of_the_mean_size": 7.8, "mean_absolute_difference_in_changes_between_members_as_percent_of_their_mean_size": 8.3}, "CCSD(T) against ωB97M-V": {"on_each_member's_sign": {"agree": 28, "disagree": 0}, "on_each_pair's_order": {"agree": 363, "disagree": 0, "too_close_to_tell": 15}, "mean_difference": 0.0204, "mean_absolute_difference_as_percent_of_the_mean_size": 1.9, "mean_absolute_difference_in_changes_between_members_as_percent_of_their_mean_size": 4.0}}}, {"quantity": "the threshold at 0 K of dissociative ionisation, in eV", "methods_and_checks": ["A threshold is the least energy that an electron has to bring for the parts at rest, with no barrier or resonance calculated, and a negative one means that the step gives out energy. Single points in PySCF, in a triple-zeta basis with diffuse functions (quadruple zeta for CCSD(T)), on ωB97X-D3(BJ) structures, with a shared spin–orbit shift and, unless the value is vertical, zero-point energy. A member may never have been made. Each ion has the lowest form that any start reached. Other isomers weren't searched for, and may lie lower. The check that follows covers only the members that are marked as within it. On 16 measured thresholds of dissociative ionisation (of halomethanes, three hydrides and three carbonyls), ωB97M-V is off by a mean of 0.25 eV (2.1%), which passes the limit of 3% that was set beforehand, as do its trends."], "members": [{"member": "e⁻ + InCp → In⁺ + Cp + 2 e⁻ (X = Cp)", "ωB97M-V": 8.92, "PBE0-D3(BJ)": 8.95, "r²SCAN-D4": 9.03, "B2GP-PLYP-D3(BJ)": 9.07, "CCSD(T)": 8.99}, {"member": "e⁻ + In(MeCp) → In⁺ + MeCp + 2 e⁻ (X = MeCp, methylcyclopentadienyl)", "ωB97M-V": 8.8, "PBE0-D3(BJ)": 8.82, "r²SCAN-D4": 8.89, "B2GP-PLYP-D3(BJ)": 8.96, "CCSD(T)": 8.9}, {"member": "e⁻ + In(C5Me5) → In⁺ + C5Me5 + 2 e⁻ (X = C5Me5, pentamethylcyclopentadienyl)", "ωB97M-V": 8.59, "PBE0-D3(BJ)": 8.58, "r²SCAN-D4": 8.64, "B2GP-PLYP-D3(BJ)": 8.82}, {"member": "e⁻ + In(allyl) → In⁺ + allyl + 2 e⁻ (X = allyl, allyl)", "note": "In(allyl) keeps 1 imaginary mode, of up to 70i cm⁻¹, which pushing the atoms that way didn't remove.", "ωB97M-V": 7.64, "PBE0-D3(BJ)": 7.67, "r²SCAN-D4": 7.72, "B2GP-PLYP-D3(BJ)": 7.71, "CCSD(T)": 7.67}, {"member": "e⁻ + InH → In⁺ + H + 2 e⁻ (X = H)", "ωB97M-V": 8.24, "PBE0-D3(BJ)": 8.19, "r²SCAN-D4": 8.33, "B2GP-PLYP-D3(BJ)": 8.1, "CCSD(T)": 8.21}, {"member": "e⁻ + InMe → In⁺ + CH3 + 2 e⁻ (X = Me)", "ωB97M-V": 7.98, "PBE0-D3(BJ)": 7.97, "r²SCAN-D4": 7.93, "B2GP-PLYP-D3(BJ)": 7.9, "CCSD(T)": 7.95}, {"member": "e⁻ + InEt → In⁺ + C2H5 + 2 e⁻ (X = Et)", "ωB97M-V": 7.69, "PBE0-D3(BJ)": 7.67, "r²SCAN-D4": 7.63, "B2GP-PLYP-D3(BJ)": 7.67, "CCSD(T)": 7.71}, {"member": "e⁻ + In(CF3) → In⁺ + CF3 + 2 e⁻ (X = CF3, trifluoromethyl)", "ωB97M-V": 8.27, "PBE0-D3(BJ)": 8.12, "r²SCAN-D4": 8.16, "B2GP-PLYP-D3(BJ)": 8.16, "CCSD(T)": 8.22}, {"member": "e⁻ + In(vinyl) → In⁺ + C2H3 + 2 e⁻ (X = vinyl, vinyl)", "ωB97M-V": 8.34, "PBE0-D3(BJ)": 8.31, "r²SCAN-D4": 8.29, "B2GP-PLYP-D3(BJ)": 8.36, "CCSD(T)": 8.34}, {"member": "e⁻ + In(SiH3) → In⁺ + SiH3 + 2 e⁻ (X = SiH3, silyl)", "ωB97M-V": 7.83, "PBE0-D3(BJ)": 7.85, "r²SCAN-D4": 7.83, "B2GP-PLYP-D3(BJ)": 7.8, "CCSD(T)": 7.77}, {"member": "e⁻ + InF → In⁺ + F + 2 e⁻ (X = F)", "ωB97M-V": 11.11, "PBE0-D3(BJ)": 11.04, "r²SCAN-D4": 11.3, "B2GP-PLYP-D3(BJ)": 11.09, "CCSD(T)": 11.13}, {"member": "e⁻ + InBr → In⁺ + Br + 2 e⁻ (X = Br)", "ωB97M-V": 9.54, "PBE0-D3(BJ)": 9.68, "r²SCAN-D4": 9.85, "B2GP-PLYP-D3(BJ)": 9.64, "CCSD(T)": 9.57}, {"member": "e⁻ + InI → In⁺ + I + 2 e⁻ (X = I)", "ωB97M-V": 8.88, "PBE0-D3(BJ)": 9.06, "r²SCAN-D4": 9.17, "B2GP-PLYP-D3(BJ)": 9.05, "CCSD(T)": 8.89}, {"member": "e⁻ + In(NCO) → In⁺ + NCO + 2 e⁻ (X = NCO, isocyanato)", "ωB97M-V": 9.9, "PBE0-D3(BJ)": 9.95, "r²SCAN-D4": 10.01, "B2GP-PLYP-D3(BJ)": 10.06, "CCSD(T)": 9.95}, {"member": "e⁻ + In(NH2) → In⁺ + NH2 + 2 e⁻ (X = NH2, amido)", "ωB97M-V": 8.81, "PBE0-D3(BJ)": 8.77, "r²SCAN-D4": 8.84, "B2GP-PLYP-D3(BJ)": 8.79, "CCSD(T)": 8.81}, {"member": "e⁻ + In(NHMe) → In⁺ + NHMe + 2 e⁻ (X = NHMe, methylamido)", "ωB97M-V": 8.43, "PBE0-D3(BJ)": 8.41, "r²SCAN-D4": 8.47, "B2GP-PLYP-D3(BJ)": 8.48, "CCSD(T)": 8.49}, {"member": "e⁻ + In(NMe2) → In⁺ + NMe2 + 2 e⁻ (X = NMe2, dimethylamido)", "ωB97M-V": 8.18, "PBE0-D3(BJ)": 8.18, "r²SCAN-D4": 8.24, "B2GP-PLYP-D3(BJ)": 8.29, "CCSD(T)": 8.28}, {"member": "e⁻ + In(hmds) → In⁺ + hmds + 2 e⁻ (X = hmds, bis(trimethylsilyl)amido)", "ωB97M-V": 9.26, "PBE0-D3(BJ)": 9.22, "r²SCAN-D4": 9.27, "B2GP-PLYP-D3(BJ)": 9.46}, {"member": "e⁻ + In(OH) → In⁺ + OH + 2 e⁻ (X = OH, hydroxo)", "ωB97M-V": 9.76, "PBE0-D3(BJ)": 9.7, "r²SCAN-D4": 9.88, "B2GP-PLYP-D3(BJ)": 9.77, "CCSD(T)": 9.8}, {"member": "e⁻ + In(OMe) → In⁺ + OCH3 + 2 e⁻ (X = OMe, methoxo)", "ωB97M-V": 9.11, "PBE0-D3(BJ)": 9.05, "r²SCAN-D4": 9.19, "B2GP-PLYP-D3(BJ)": 9.21, "CCSD(T)": 9.22}, {"member": "e⁻ + In(OEt) → In⁺ + OEt + 2 e⁻ (X = OEt, ethoxo)", "note": "OEt keeps 1 imaginary mode, of up to 64i cm⁻¹, which pushing the atoms that way didn't remove.", "ωB97M-V": 9.09, "PBE0-D3(BJ)": 9.03, "r²SCAN-D4": 9.17, "B2GP-PLYP-D3(BJ)": 9.21, "CCSD(T)": 9.22}, {"member": "e⁻ + In(OiPr) → In⁺ + OiPr + 2 e⁻ (X = OiPr, isopropoxo)", "ωB97M-V": 9.2, "PBE0-D3(BJ)": 9.15, "r²SCAN-D4": 9.28, "B2GP-PLYP-D3(BJ)": 9.33, "CCSD(T)": 9.33}, {"member": "e⁻ + In(OSiH3) → In⁺ + SiH3O + 2 e⁻ (X = OSiH3, siloxo)", "ωB97M-V": 10.14, "PBE0-D3(BJ)": 10.08, "r²SCAN-D4": 10.21, "B2GP-PLYP-D3(BJ)": 10.27, "CCSD(T)": 10.26}, {"member": "e⁻ + In(SH) → In⁺ + SH + 2 e⁻ (X = SH, sulfanyl)", "ωB97M-V": 8.95, "PBE0-D3(BJ)": 9.02, "r²SCAN-D4": 9.11, "B2GP-PLYP-D3(BJ)": 8.96, "CCSD(T)": 8.94}, {"member": "e⁻ + In(O2CH) → In⁺ + O2CH + 2 e⁻ (X = O2CH, formato)", "ωB97M-V": 10.27, "PBE0-D3(BJ)": 10.12, "r²SCAN-D4": 10.16, "B2GP-PLYP-D3(BJ)": 10.39, "CCSD(T)": 10.36}, {"member": "e⁻ + In(OAc) → In⁺ + OAc + 2 e⁻ (X = OAc, acetato)", "ωB97M-V": 10.18, "PBE0-D3(BJ)": 9.99, "r²SCAN-D4": 10.01, "B2GP-PLYP-D3(BJ)": 10.13, "CCSD(T)": 10.2}, {"member": "e⁻ + In(acac) → In⁺ + acac + 2 e⁻ (X = acac, acetylacetonato)", "ωB97M-V": 9.61, "PBE0-D3(BJ)": 9.61, "r²SCAN-D4": 9.78, "B2GP-PLYP-D3(BJ)": 9.77, "CCSD(T)": 9.64}, {"member": "e⁻ + In(hfac) → In⁺ + hfac + 2 e⁻ (X = hfac, hexafluoroacetylacetonato)", "ωB97M-V": 10.0, "PBE0-D3(BJ)": 10.02, "r²SCAN-D4": 10.18, "B2GP-PLYP-D3(BJ)": 10.23}, {"member": "e⁻ + In(Me-amd) → In⁺ + Me-amd + 2 e⁻ (X = Me-amd, N,N'-dimethylacetamidinato)", "ωB97M-V": 8.98, "PBE0-D3(BJ)": 8.95, "r²SCAN-D4": 9.03, "B2GP-PLYP-D3(BJ)": 9.15, "CCSD(T)": 9.06}, {"member": "e⁻ + In(dmae) → In⁺ + dmae + 2 e⁻ (X = dmae, 2-dimethylaminoethoxo)", "ωB97M-V": 9.55, "PBE0-D3(BJ)": 9.41, "r²SCAN-D4": 9.45, "B2GP-PLYP-D3(BJ)": 9.75, "CCSD(T)": 9.71}, {"member": "e⁻ + In(dmp) → In⁺ + dmp + 2 e⁻ (X = dmp, 3-dimethylaminopropyl)", "ωB97M-V": 8.23, "PBE0-D3(BJ)": 8.2, "r²SCAN-D4": 8.22, "B2GP-PLYP-D3(BJ)": 8.26, "CCSD(T)": 8.28}], "agreement": {"margin": 0.05, "all methods": {"on_each_member's_sign": {"agree": 31, "disagree": 0}, "on_each_pair's_order": {"agree": 428, "disagree": 13, "too_close_to_tell": 24}}, "PBE0-D3(BJ) against ωB97M-V": {"on_each_member's_sign": {"agree": 31, "disagree": 0}, "on_each_pair's_order": {"agree": 439, "disagree": 3, "too_close_to_tell": 23}, "mean_difference": -0.0229, "mean_absolute_difference_as_percent_of_the_mean_size": 0.7, "mean_absolute_difference_in_changes_between_members_as_percent_of_their_mean_size": 8.6}, "r²SCAN-D4 against ωB97M-V": {"on_each_member's_sign": {"agree": 31, "disagree": 0}, "on_each_pair's_order": {"agree": 437, "disagree": 5, "too_close_to_tell": 23}, "mean_difference": 0.0577, "mean_absolute_difference_as_percent_of_the_mean_size": 1.1, "mean_absolute_difference_in_changes_between_members_as_percent_of_their_mean_size": 12.8}, "B2GP-PLYP-D3(BJ) against ωB97M-V": {"on_each_member's_sign": {"agree": 31, "disagree": 0}, "on_each_pair's_order": {"agree": 443, "disagree": 4, "too_close_to_tell": 18}, "mean_difference": 0.0761, "mean_absolute_difference_as_percent_of_the_mean_size": 1.2, "mean_absolute_difference_in_changes_between_members_as_percent_of_their_mean_size": 12.0}, "CCSD(T) against ωB97M-V": {"on_each_member's_sign": {"agree": 28, "disagree": 0}, "on_each_pair's_order": {"agree": 360, "disagree": 3, "too_close_to_tell": 15}, "mean_difference": 0.0454, "mean_absolute_difference_as_percent_of_the_mean_size": 0.6, "mean_absolute_difference_in_changes_between_members_as_percent_of_their_mean_size": 6.7}}}, {"quantity": "the threshold at 0 K of dissociative attachment, with the electron on what remains, in eV", "methods_and_checks": ["A threshold is the least energy that an electron has to bring for the parts at rest, with no barrier or resonance calculated, and a negative one means that the step gives out energy. Single points in PySCF, in a triple-zeta basis with diffuse functions (quadruple zeta for CCSD(T)), on ωB97X-D3(BJ) structures, with a shared spin–orbit shift and, unless the value is vertical, zero-point energy. A member may never have been made. Each ion has the lowest form that any start reached. Other isomers weren't searched for, and may lie lower. Thresholds of attachment aren't checked against measurements."], "members": [{"member": "e⁻ + InCp → In⁻ + Cp (X = Cp)", "note": "One determinant may give only part of the spin–orbit lowering of the free In⁻, so thresholds that produce it may be too high.", "ωB97M-V": 2.92, "PBE0-D3(BJ)": 2.75, "r²SCAN-D4": 2.66, "B2GP-PLYP-D3(BJ)": 3.11, "CCSD(T)": 2.94}, {"member": "e⁻ + In(MeCp) → In⁻ + MeCp (X = MeCp, methylcyclopentadienyl)", "note": "One determinant may give only part of the spin–orbit lowering of the free In⁻, so thresholds that produce it may be too high.", "ωB97M-V": 2.8, "PBE0-D3(BJ)": 2.62, "r²SCAN-D4": 2.53, "B2GP-PLYP-D3(BJ)": 3.0, "CCSD(T)": 2.84}, {"member": "e⁻ + In(C5Me5) → In⁻ + C5Me5 (X = C5Me5, pentamethylcyclopentadienyl)", "note": "One determinant may give only part of the spin–orbit lowering of the free In⁻, so thresholds that produce it may be too high.", "ωB97M-V": 2.59, "PBE0-D3(BJ)": 2.38, "r²SCAN-D4": 2.28, "B2GP-PLYP-D3(BJ)": 2.85}, {"member": "e⁻ + In(allyl) → In⁻ + allyl (X = allyl, allyl)", "note": "In(allyl) keeps 1 imaginary mode, of up to 70i cm⁻¹, which pushing the atoms that way didn't remove. One determinant may give only part of the spin–orbit lowering of the free In⁻, so thresholds that produce it may be too high.", "ωB97M-V": 1.64, "PBE0-D3(BJ)": 1.47, "r²SCAN-D4": 1.36, "B2GP-PLYP-D3(BJ)": 1.75, "CCSD(T)": 1.61}, {"member": "e⁻ + InH → In⁻ + H (X = H)", "note": "One determinant may give only part of the spin–orbit lowering of the free In⁻, so thresholds that produce it may be too high.", "ωB97M-V": 2.24, "PBE0-D3(BJ)": 1.99, "r²SCAN-D4": 1.97, "B2GP-PLYP-D3(BJ)": 2.14, "CCSD(T)": 2.16}, {"member": "e⁻ + InMe → In⁻ + CH3 (X = Me)", "note": "One determinant may give only part of the spin–orbit lowering of the free In⁻, so thresholds that produce it may be too high.", "ωB97M-V": 1.98, "PBE0-D3(BJ)": 1.77, "r²SCAN-D4": 1.57, "B2GP-PLYP-D3(BJ)": 1.94, "CCSD(T)": 1.9}, {"member": "e⁻ + InEt → In⁻ + C2H5 (X = Et)", "note": "One determinant may give only part of the spin–orbit lowering of the free In⁻, so thresholds that produce it may be too high.", "ωB97M-V": 1.69, "PBE0-D3(BJ)": 1.48, "r²SCAN-D4": 1.27, "B2GP-PLYP-D3(BJ)": 1.7, "CCSD(T)": 1.65}, {"member": "e⁻ + In(CF3) → In⁻ + CF3 (X = CF3, trifluoromethyl)", "note": "One determinant may give only part of the spin–orbit lowering of the free In⁻, so thresholds that produce it may be too high.", "ωB97M-V": 2.27, "PBE0-D3(BJ)": 1.92, "r²SCAN-D4": 1.8, "B2GP-PLYP-D3(BJ)": 2.2, "CCSD(T)": 2.17}, {"member": "e⁻ + In(vinyl) → In⁻ + C2H3 (X = vinyl, vinyl)", "note": "One determinant may give only part of the spin–orbit lowering of the free In⁻, so thresholds that produce it may be too high.", "ωB97M-V": 2.34, "PBE0-D3(BJ)": 2.12, "r²SCAN-D4": 1.93, "B2GP-PLYP-D3(BJ)": 2.39, "CCSD(T)": 2.28}, {"member": "e⁻ + In(SiH3) → In⁻ + SiH3 (X = SiH3, silyl)", "note": "One determinant may give only part of the spin–orbit lowering of the free In⁻, so thresholds that produce it may be too high.", "ωB97M-V": 1.83, "PBE0-D3(BJ)": 1.65, "r²SCAN-D4": 1.47, "B2GP-PLYP-D3(BJ)": 1.84, "CCSD(T)": 1.72}, {"member": "e⁻ + InF → In⁻ + F (X = F)", "note": "One determinant may give only part of the spin–orbit lowering of the free In⁻, so thresholds that produce it may be too high.", "ωB97M-V": 5.11, "PBE0-D3(BJ)": 4.85, "r²SCAN-D4": 4.94, "B2GP-PLYP-D3(BJ)": 5.12, "CCSD(T)": 5.07}, {"member": "e⁻ + InBr → In⁻ + Br (X = Br)", "note": "One determinant may give only part of the spin–orbit lowering of the free In⁻, so thresholds that produce it may be too high.", "ωB97M-V": 3.54, "PBE0-D3(BJ)": 3.49, "r²SCAN-D4": 3.49, "B2GP-PLYP-D3(BJ)": 3.68, "CCSD(T)": 3.52}, {"member": "e⁻ + InI → In⁻ + I (X = I)", "note": "One determinant may give only part of the spin–orbit lowering of the free In⁻, so thresholds that produce it may be too high.", "ωB97M-V": 2.87, "PBE0-D3(BJ)": 2.87, "r²SCAN-D4": 2.81, "B2GP-PLYP-D3(BJ)": 3.08, "CCSD(T)": 2.84}, {"member": "e⁻ + In(NCO) → In⁻ + NCO (X = NCO, isocyanato)", "note": "One determinant may give only part of the spin–orbit lowering of the free In⁻, so thresholds that produce it may be too high.", "ωB97M-V": 3.89, "PBE0-D3(BJ)": 3.75, "r²SCAN-D4": 3.65, "B2GP-PLYP-D3(BJ)": 4.1, "CCSD(T)": 3.89}, {"member": "e⁻ + In(NH2) → In⁻ + NH2 (X = NH2, amido)", "note": "One determinant may give only part of the spin–orbit lowering of the free In⁻, so thresholds that produce it may be too high.", "ωB97M-V": 2.8, "PBE0-D3(BJ)": 2.57, "r²SCAN-D4": 2.48, "B2GP-PLYP-D3(BJ)": 2.83, "CCSD(T)": 2.75}, {"member": "e⁻ + In(NHMe) → In⁻ + NHMe (X = NHMe, methylamido)", "note": "One determinant may give only part of the spin–orbit lowering of the free In⁻, so thresholds that produce it may be too high.", "ωB97M-V": 2.43, "PBE0-D3(BJ)": 2.21, "r²SCAN-D4": 2.1, "B2GP-PLYP-D3(BJ)": 2.52, "CCSD(T)": 2.43}, {"member": "e⁻ + In(NMe2) → In⁻ + NMe2 (X = NMe2, dimethylamido)", "note": "One determinant may give only part of the spin–orbit lowering of the free In⁻, so thresholds that produce it may be too high.", "ωB97M-V": 2.18, "PBE0-D3(BJ)": 1.98, "r²SCAN-D4": 1.87, "B2GP-PLYP-D3(BJ)": 2.33, "CCSD(T)": 2.23}, {"member": "e⁻ + In(hmds) → In⁻ + hmds (X = hmds, bis(trimethylsilyl)amido)", "note": "One determinant may give only part of the spin–orbit lowering of the free In⁻, so thresholds that produce it may be too high.", "ωB97M-V": 3.26, "PBE0-D3(BJ)": 3.02, "r²SCAN-D4": 2.9, "B2GP-PLYP-D3(BJ)": 3.5}, {"member": "e⁻ + In(OH) → In⁻ + OH (X = OH, hydroxo)", "note": "One determinant may give only part of the spin–orbit lowering of the free In⁻, so thresholds that produce it may be too high.", "ωB97M-V": 3.76, "PBE0-D3(BJ)": 3.51, "r²SCAN-D4": 3.51, "B2GP-PLYP-D3(BJ)": 3.8, "CCSD(T)": 3.74}, {"member": "e⁻ + In(OMe) → In⁻ + OCH3 (X = OMe, methoxo)", "note": "One determinant may give only part of the spin–orbit lowering of the free In⁻, so thresholds that produce it may be too high.", "ωB97M-V": 3.11, "PBE0-D3(BJ)": 2.86, "r²SCAN-D4": 2.83, "B2GP-PLYP-D3(BJ)": 3.25, "CCSD(T)": 3.17}, {"member": "e⁻ + In(OEt) → In⁻ + OEt (X = OEt, ethoxo)", "note": "One determinant may give only part of the spin–orbit lowering of the free In⁻, so thresholds that produce it may be too high. OEt keeps 1 imaginary mode, of up to 64i cm⁻¹, which pushing the atoms that way didn't remove.", "ωB97M-V": 3.09, "PBE0-D3(BJ)": 2.84, "r²SCAN-D4": 2.81, "B2GP-PLYP-D3(BJ)": 3.25, "CCSD(T)": 3.17}, {"member": "e⁻ + In(OiPr) → In⁻ + OiPr (X = OiPr, isopropoxo)", "note": "One determinant may give only part of the spin–orbit lowering of the free In⁻, so thresholds that produce it may be too high.", "ωB97M-V": 3.2, "PBE0-D3(BJ)": 2.95, "r²SCAN-D4": 2.92, "B2GP-PLYP-D3(BJ)": 3.36, "CCSD(T)": 3.27}, {"member": "e⁻ + In(OSiH3) → In⁻ + SiH3O (X = OSiH3, siloxo)", "note": "One determinant may give only part of the spin–orbit lowering of the free In⁻, so thresholds that produce it may be too high.", "ωB97M-V": 4.14, "PBE0-D3(BJ)": 3.88, "r²SCAN-D4": 3.84, "B2GP-PLYP-D3(BJ)": 4.31, "CCSD(T)": 4.21}, {"member": "e⁻ + In(SH) → In⁻ + SH (X = SH, sulfanyl)", "note": "One determinant may give only part of the spin–orbit lowering of the free In⁻, so thresholds that produce it may be too high.", "ωB97M-V": 2.95, "PBE0-D3(BJ)": 2.82, "r²SCAN-D4": 2.75, "B2GP-PLYP-D3(BJ)": 3.0, "CCSD(T)": 2.89}, {"member": "e⁻ + In(O2CH) → In⁻ + O2CH (X = O2CH, formato)", "note": "One determinant may give only part of the spin–orbit lowering of the free In⁻, so thresholds that produce it may be too high.", "ωB97M-V": 4.27, "PBE0-D3(BJ)": 3.92, "r²SCAN-D4": 3.79, "B2GP-PLYP-D3(BJ)": 4.43, "CCSD(T)": 4.31}, {"member": "e⁻ + In(OAc) → In⁻ + OAc (X = OAc, acetato)", "note": "One determinant may give only part of the spin–orbit lowering of the free In⁻, so thresholds that produce it may be too high.", "ωB97M-V": 4.18, "PBE0-D3(BJ)": 3.79, "r²SCAN-D4": 3.64, "B2GP-PLYP-D3(BJ)": 4.16, "CCSD(T)": 4.14}, {"member": "e⁻ + In(acac) → In⁻ + acac (X = acac, acetylacetonato)", "note": "One determinant may give only part of the spin–orbit lowering of the free In⁻, so thresholds that produce it may be too high.", "ωB97M-V": 3.6, "PBE0-D3(BJ)": 3.41, "r²SCAN-D4": 3.42, "B2GP-PLYP-D3(BJ)": 3.8, "CCSD(T)": 3.58}, {"member": "e⁻ + In(hfac) → In⁻ + hfac (X = hfac, hexafluoroacetylacetonato)", "note": "One determinant may give only part of the spin–orbit lowering of the free In⁻, so thresholds that produce it may be too high.", "ωB97M-V": 3.99, "PBE0-D3(BJ)": 3.82, "r²SCAN-D4": 3.82, "B2GP-PLYP-D3(BJ)": 4.27}, {"member": "e⁻ + In(Me-amd) → In⁻ + Me-amd (X = Me-amd, N,N'-dimethylacetamidinato)", "note": "One determinant may give only part of the spin–orbit lowering of the free In⁻, so thresholds that produce it may be too high.", "ωB97M-V": 2.97, "PBE0-D3(BJ)": 2.75, "r²SCAN-D4": 2.67, "B2GP-PLYP-D3(BJ)": 3.19, "CCSD(T)": 3.0}, {"member": "e⁻ + In(dmae) → In⁻ + dmae (X = dmae, 2-dimethylaminoethoxo)", "note": "One determinant may give only part of the spin–orbit lowering of the free In⁻, so thresholds that produce it may be too high.", "ωB97M-V": 3.55, "PBE0-D3(BJ)": 3.21, "r²SCAN-D4": 3.09, "B2GP-PLYP-D3(BJ)": 3.79, "CCSD(T)": 3.65}, {"member": "e⁻ + In(dmp) → In⁻ + dmp (X = dmp, 3-dimethylaminopropyl)", "note": "One determinant may give only part of the spin–orbit lowering of the free In⁻, so thresholds that produce it may be too high.", "ωB97M-V": 2.23, "PBE0-D3(BJ)": 2.0, "r²SCAN-D4": 1.85, "B2GP-PLYP-D3(BJ)": 2.3, "CCSD(T)": 2.23}], "agreement": {"margin": 0.05, "all methods": {"on_each_member's_sign": {"agree": 31, "disagree": 0}, "on_each_pair's_order": {"agree": 427, "disagree": 13, "too_close_to_tell": 25}}, "PBE0-D3(BJ) against ωB97M-V": {"on_each_member's_sign": {"agree": 31, "disagree": 0}, "on_each_pair's_order": {"agree": 438, "disagree": 3, "too_close_to_tell": 24}, "mean_difference": -0.218, "mean_absolute_difference_as_percent_of_the_mean_size": 7.2, "mean_absolute_difference_in_changes_between_members_as_percent_of_their_mean_size": 8.7}, "r²SCAN-D4 against ωB97M-V": {"on_each_member's_sign": {"agree": 31, "disagree": 0}, "on_each_pair's_order": {"agree": 437, "disagree": 5, "too_close_to_tell": 23}, "mean_difference": -0.303, "mean_absolute_difference_as_percent_of_the_mean_size": 10.1, "mean_absolute_difference_in_changes_between_members_as_percent_of_their_mean_size": 13.1}, "B2GP-PLYP-D3(BJ) against ωB97M-V": {"on_each_member's_sign": {"agree": 31, "disagree": 0}, "on_each_pair's_order": {"agree": 442, "disagree": 4, "too_close_to_tell": 19}, "mean_difference": 0.115, "mean_absolute_difference_as_percent_of_the_mean_size": 4.3, "mean_absolute_difference_in_changes_between_members_as_percent_of_their_mean_size": 12.2}, "CCSD(T) against ωB97M-V": {"on_each_member's_sign": {"agree": 28, "disagree": 0}, "on_each_pair's_order": {"agree": 357, "disagree": 2, "too_close_to_tell": 19}, "mean_difference": -0.00786, "mean_absolute_difference_as_percent_of_the_mean_size": 1.6, "mean_absolute_difference_in_changes_between_members_as_percent_of_their_mean_size": 6.6}}}]}